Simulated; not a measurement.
{"formula": "KCoCl3", "space_group": "P6_3/mmc", "property": "effective masses", "method": {"name": "r²SCAN+U without spin–orbit coupling or phonons, as the bare bands' conductivity masses, averaged over each edge's carriers at 300 K", "program": "The DFT code and BoltzTraP2 26.3.1"}, "notes": ["A carrier's mass is the harmonic mean over directions.", "The distance to the next band is the least at one k-point, among the states within 0.1 eV of the edge.", "The masses are averaged over magnetic domains.", "The moments are held in their order, which a real crystal may have lost at 300 K. Another order, even of nearly the same energy, can halve or double a heavy mass.", "Values are capped at 50 mₑ. A heavier mass is only rough, and the interpolation's noise can make it far too light.", "These masses can depend strongly on the U, and with the same U two codes differed by a quarter in one of our tests. Real carriers in such a crystal may hop as small polarons, which are left out.", "The remaining notes are on the crystal's structure and ground state.", "In our tests on five chlorides and bromides, the gap in r²SCAN with a U was up to 1.5 eV too narrow.", "r²SCAN+U can choose the wrong magnetic order, or give one to a crystal that really has none."], "caution": "Some of these results are doubtful; see the notes after them.", "structure": {"cell": {"a": 6.929, "c": 5.931}, "sites": [["K", "2c", "1/3", "2/3", 0.25], ["Co", "2a", 0, 0, 0], ["Cl", "6h", 0.8375, 0.675, 0.25]], "relaxed_in": "r²SCAN+U (U = 2.3 eV on Co)", "starting_structure": "a calculated one from the Open Quantum Materials Database"}, "values": {"electron_mass_mₑ": 40, "electron_masses_by_direction_mₑ": {"in the ab plane": 29, "along c": "over 50"}, "electron_density_of_states_mass_mₑ": 18, "effective_density_of_conduction_states_at_300_K_per_cm3": 1.9e+21, "distance_to_the_next_conduction_band_of_its_spin_eV": 0.0, "hole_mass_mₑ": 3.0, "hole_masses_by_direction_mₑ": {"in the ab plane": 3.2, "along c": 2.8}, "hole_density_of_states_mass_mₑ": 5.1, "effective_density_of_valence_states_at_300_K_per_cm3": 2.9e+20, "distance_to_the_next_valence_band_of_its_spin_eV": 0.0}, "ground_state": {"method": "r²SCAN+U", "program": "dft", "energy_above_hull_meV_per_atom": 22, "magnetic_order": "antiferromagnetic"}, "notes_on_the_results": {"notes": ["Electrons: 29.4 mₑ in the ab plane and 160 along c, with a harmonic mean of 40.3. Their density-of-states mass, with all bands and valleys, is 18.1 mₑ. At the edge's own wavevector, the next band of its spin lies 0.04 eV higher. Among the states within 0.1 eV of the edge, that vertical distance falls to zero.", "The magnetic cell is twice as large as the crystal's primitive cell. That folds the bands, so the next band can be the same one, brought from another wavevector.", "The remaining notes are on the crystal's structure and ground state.", "Another structure of this formula, one built by analogy with a form of KMnCl₃, in space group Pnma, lies 22 meV per atom below the crystal."], "on_the_method": {"known_error": "We have no test on magnets or on bands as narrow as its electrons' and holes', whose masses depend strongly on the functional and the U, and whose real carriers often hop as small polarons."}}, "run_times": {"this_property": ["r²SCAN+U single point with band energies, 5 runs (20 atoms, 126 k-points, spin-polarised): from 13 s (bands at 28 k-points) to 84 s (bands at 320 k-points) on 16 vCPUs (AMD EPYC), summing to 4.2 min.", "BoltzTraP2, band interpolation and Boltzmann transport (20 atoms, 16 bands, 316 irreducible k-points): 4 s on 4 vCPUs (AMD EPYC).", "Together these used 67 vCPU-minutes."]}}